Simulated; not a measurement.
{"formula": "ScZrFeRu", "space_group": "F-43m", "property": "Mössbauer parameters", "of": {"nucleus": "99Ru"}, "method": {"name": "r²SCAN", "program": "dft", "known_error": "In our tests its isomer shifts missed 11 measured ones by 0.06 mm/s on average, of a range of 1.9."}, "notes": ["The parameters are for atoms at rest. Velocities are for the γ ray of 89.4 keV.", "The hyperfine field rests on the calculated magnetic order, leaves out its orbital and dipolar parts, which can be as large, and isn't given as a value. In our tests on two oxides, with parallel spins, it was 0.9 and 2.9 times the measured one.", "The isomer shift is against Ru metal, from the density at the nucleus by a straight line that is fitted to the measured shifts of 11 sites. Four of those are complex ions, which we calculated in salts of our own choice.", "The remaining notes are on the crystal's structure and ground state.", "r²SCAN puts the magnetic metals Cr, Fe and Co too low in energy beside many of their compounds, so one that has been made can seem unstable, most of all where that element is among its competing phases."], "caution": "Some of these results are doubtful; see the notes after them.", "values": {"sites": {"Ru": {"isomer_shift_mm_per_s": 0.06, "quadrupole_coupling_mm_per_s": 0, "contact_hyperfine_field_T": null}}}, "structure": {"cell": {"a": 6.359}, "sites": [["Sc", "4a", 0, 0, 0], ["Zr", "4b", 0.5, 0.5, 0.5], ["Fe", "4c", 0.25, 0.25, 0.25], ["Ru", "4d", 0.75, 0.75, 0.75]], "relaxed_in": "r²SCAN", "starting_structure": "a calculated one from the Alexandria database"}, "ground_state": {"method": "r²SCAN", "program": "dft", "energy_above_hull_meV_per_atom": 158, "magnetic_order": "ferromagnetic", "kind_of_order_is_decided_in_this_method": false}, "notes_on_the_results": {"notes": ["The run for the nuclei lost most of the crystal's weak moments, so its values aren't those of the magnetic state.", "At Ru the calculation gives a contact hyperfine field of zero.", "By Löwdin's projections, Ru's d orbitals hold 7.52 electrons. These counts move charge from anions to cations, so they compare only between sites with like neighbours, and to about 0.03 electron.", "The remaining notes are on the crystal's structure and ground state.", "The magnetic order is undecided, since the lowest states are too close to rank with confidence. DFT often gives a metal weak moments that the real one lacks, so this one's may not be real."]}, "run_times": {"this_property": ["r²SCAN single point with electric field gradients (4 atoms, 25×25×25 k-mesh, spin-polarised): 1.7 min on 16 vCPUs (AMD EPYC).", "r²SCAN single point with electric field gradients (4 atoms, 18×18×18 k-mesh, spin-polarised): 3.2 min on 4 vCPUs (Intel Xeon).", "r²SCAN single point (4 atoms, 15×15×15 k-mesh, spin-polarised): 2.2 min on 4 vCPUs (Intel Xeon).", "Together these used 48 vCPU-minutes."]}}